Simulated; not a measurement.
{"property": "how strain changes a hop's barrier", "host": "bixbyite Y2O3", "formula": "Y2O3", "defect": "an interstitial Li", "symbol": "Li_i", "method": "Plane-wave PAW DFT, in a supercell of 160 sites with one k-point away from Γ, Gaussian smearing of 0.01 eV and no symmetry, at 0 K and without vibrations, dispersion or spin–orbit coupling. The starts are the lowest form and the highest saddle of the lowest path for long-range travel that a search with elastic bands had found in r²SCAN, without strain and with an older build. r²SCAN relaxed the atoms to 0.005 eV/Å without strain, and to 0.01 at each strain of the series. The saddle, to twice those forces, came from a minimum-mode search that tested its curvature and order once but not its ends, and was mostly followed by relaxations across that mode and our own Newton steps along it. HSE06 and PBEsol each moved the atoms again, without strain. Each method has its own lattice and elastic constants, and its cutoff's middle is 570 eV in r²SCAN, 510 eV in HSE06 and 510 eV in PBEsol. Each relaxed cell was searched for lower electronic states. A strained one starts from the unstrained structure and magnetic order, so another form may come lower under strain. Dipoles come from the stress less the perfect supercell's, averaged over the defect's own symmetry. Charged formation energies have Kumagai and Oba's correction, with r²SCAN's static permittivity and its slope in the strain. Their dipoles take the band edge's own slope, in place of the program's estimated offset. A barrier is a plain difference of energies.", "known_error": "This kind missed its check against measurements. The main methods missed five measured migration volumes, all small, by 93% of their mean size on average. Only one was in a host with a gap, germanium, where r²SCAN has the right sign but over twice the size. No saddle's anisotropy was checked. A migration volume can depend on the supercell's size, mostly in oxides and Ge. In r²SCAN a larger supercell changed 13 of 77 migration volumes by over 10% and 0.5 Å³, with a median of 19% among those. Ten of them were among the 32 in oxides, and two among the five in Ge.", "definitions": "Strain and stress are positive in tension. The conventional cell's a lies along x and its b in the plane of x and y, and tensors are listed as xx, yy, zz, yz, xz and xy. The elastic dipole is minus the formation energy's slope in the strain, with the atoms' chemical potentials fixed. The relaxation volume is that energy's slope in the pressure, where 1 Å³ is 6.24 meV/GPa. It's the crystal's change of volume at a fixed number of sites. An atom's listed neighbours are only its nearest, and may leave out bonds that are over about a tenth longer. A charged defect's values depend on where its electrons go, and have the Fermi level tied to the valence band's top unless they name the conduction band. Where a strain splits either edge, dipoles and slopes take its mean. The barrier is the saddle's energy over the lowest form's, which needn't lie beside it, and leaves out the defect's formation. The migration dipole is the saddle's less the mean over the lowest form's orientations, and a positive migration volume means that pressure raises the barrier. Under biaxial strain the crystal is a film on the named plane with a free face, and under uniaxial stress a bar along the named direction with free sides, both by linear elasticity. Planes or directions that are alike in r²SCAN are listed apart where another method tells them apart. They may be alike only by chance. Otherwise that method's state has less symmetry, or a slight distortion was averaged away in r²SCAN, and then which of them is singled out is arbitrary. Slopes are for the printed orientation under each equivalent plane or direction. The series takes at each sign the one that lowers the energy most, as if the defect could turn, and does so for the form and the saddle separately, so it gives the easiest copy of this hop, which needn't be enough for long-range travel. The barrier's slopes hold only while a strain splits the lowest form's orientations by less than kT.", "notes": ["This charge needn't be the stable one at a given Fermi level."], "host_crystal": {"space_group": "Ia-3", "a_b_c_Å": {"r²SCAN": [10.609, 10.609, 10.609], "HSE06": [10.587, 10.587, 10.587], "PBEsol": [10.544, 10.544, 10.544]}, "volume_per_atom_Å3": {"r²SCAN": 14.93, "HSE06": 14.83, "PBEsol": 14.65}, "bulk_modulus_GPa": {"r²SCAN": 149, "HSE06": 149, "PBEsol": 149}, "elastic_constants_in_r²SCAN_GPa": {"C11": 223, "C12": 112, "C44": 75}, "band_gap_eV": {"r²SCAN": 4.67, "HSE06": 5.69, "PBEsol": 4.12}, "gap_under_pressure_meV_per_GPa": {"r²SCAN": 27.2, "HSE06": 28.9, "PBEsol": 25.6}}, "lowest_form": {"charge": 1, "net_spin_μB": 0, "structure_in_r²SCAN": {"point_group_within_0.1_Å": "2", "in_words": "One Li lies between the sites, with 2 O at 1.83 Å and 2 O at 2.17 Å.", "nearest_atoms_Å": ["Li 0.00 0.00 0.00", "O 1.00 1.06 -1.11", "O -1.00 1.06 1.11", "O 1.36 -1.19 1.20", "O -1.36 -1.19 -1.20"]}, "Bader_charges_and_volumes_in_r²SCAN": "Li +0.86 e and 2.8 Å³; the perfect host's O -1.47 e and 16.2 Å³; the perfect host's Y +2.21 e and 12.9 Å³", "elastic_dipole_eV": {"r²SCAN": [3.8, 3.1, 3.5, 0.0, -1.5, 0.0], "HSE06": [3.8, 3.0, 3.5, 0.0, -1.4, 0.0], "PBEsol": [3.8, 3.2, 3.5, 0.0, -1.4, 0.0]}, "relaxation_volume_Å3": {"r²SCAN": 3.8, "HSE06": 3.7, "PBEsol": 3.8}, "relaxation_volume_with_the_Fermi_level_at_the_conduction_band_Å3": {"r²SCAN": 8.1, "HSE06": 8.3, "PBEsol": 7.9}}, "saddle": {"charge": 1, "net_spin_μB": 0, "structure_in_r²SCAN": {"point_group_within_0.1_Å": "3", "in_words": "One Li lies between the sites, with 3 O at 2.09 to 2.17 Å, 1 O at 2.46 Å, 1 Y at 2.47 Å and 3 Y at 2.68 to 2.73 Å. The host's other largest moves are Y by 0.38 Å.", "nearest_atoms_Å": ["Li 0.00 0.00 0.00", "O -0.08 -0.23 2.08", "O -0.16 2.08 -0.15", "O 2.15 -0.14 -0.23", "O -2.44 0.12 -0.18", "Y 1.48 1.40 1.40", "Y -1.45 1.25 -1.88", "Y -1.80 -1.53 1.25", "Y 1.31 -1.86 -1.51"]}, "Bader_charges_and_volumes_in_r²SCAN": "Li +0.89 e and 3.2 Å³", "elastic_dipole_eV": {"r²SCAN": [0.9, 0.9, 0.9, 1.1, 1.1, 1.1], "HSE06": [0.7, 0.9, 1.0, 0.8, 1.2, 1.4], "PBEsol": [1.0, 1.0, 1.0, 1.0, 1.0, 1.0]}, "relaxation_volume_Å3": {"r²SCAN": 1.0, "HSE06": 1.0, "PBEsol": 1.1}, "relaxation_volume_with_the_Fermi_level_at_the_conduction_band_Å3": {"r²SCAN": 5.3, "HSE06": 5.6, "PBEsol": 5.2}}, "hop": {"largest_moves_between_its_ends": "Li by (2.4, -2.6, 0.3) Å", "barrier_eV": {"r²SCAN": 0.83, "HSE06": 0.89, "PBEsol": 0.77}, "migration_dipole_eV": {"r²SCAN": [-2.6, -2.6, -2.6, 1.1, 1.1, 1.1], "HSE06": [-2.7, -2.5, -2.4, 0.8, 1.2, 1.4], "PBEsol": [-2.5, -2.5, -2.5, 1.0, 1.0, 1.0]}, "migration_volume_Å3": {"r²SCAN": -2.8, "HSE06": -2.7, "PBEsol": -2.6}, "slopes_of_the_barrier": {"meV_per_%_of_biaxial_strain": {"(0 0 1), (0 1 0)": {"r²SCAN": 26, "HSE06": 27, "PBEsol": 24}, "(1 0 0)": {"r²SCAN": 26, "HSE06": 23, "PBEsol": 24}}, "meV_per_%_of_strain_under_uniaxial_stress": {"[1 1 0], [1 0 1]": {"r²SCAN": -3, "HSE06": -5, "PBEsol": -2}, "[1 -1 0], [1 0 -1]": {"r²SCAN": 23, "HSE06": 27, "PBEsol": 21}, "[0 1 -1]": {"r²SCAN": 23, "HSE06": 18, "PBEsol": 21}, "[0 1 1]": {"r²SCAN": -3, "HSE06": 0, "PBEsol": -2}}}, "classical_rates_with_an_assumed_prefactor_of_1e13_per_s": {"at_400_°C": {"log10_of_hops_per_s": {"r²SCAN": 6.8, "HSE06": 6.3, "PBEsol": 7.2}, "factor_at_1_GPa_of_pressure": {"r²SCAN": 1.3, "HSE06": 1.3, "PBEsol": 1.3}, "range_of_the_methods_in_decades": 0.9}}}, "agreement_of_the_methods": "Each of the defect's volumes and slopes has 3 methods. Of the 9 that aren't close to zero, they agree on every sign, and their range is a median 12% of the largest size.", "series_in_r²SCAN": {"hydrostatic_pressure": {"volume_change_%": [-1.5, 0.0, 1.5], "pressure_GPa": [2.31, 0.0, -2.16], "lowest_form": {"mean_distance_from_Li_to_its_2_nearest_O_Å": [1.826, 1.832, 1.837]}, "saddle": {"mean_distance_from_Li_to_its_3_nearest_O_Å": [2.105, 2.114, 2.124]}, "barrier_eV": [0.789, 0.828, 0.865]}, "biaxial_strain_on_(0 0 1)_unless_another_is_named": {"strain_%": [-2.0, -1.0, 0.0, 1.0, 2.0], "stress_GPa": [-4.7, -2.29, 0.0, 2.16, 4.2], "volume_change_per_unit_strain": 0.99, "lowest_form": {"plane": ["(1 0 0)", "(1 0 0)", null, "(0 1 0)", "(0 1 0)"], "mean_distance_from_Li_to_its_2_nearest_O_Å": [1.827, 1.83, 1.832, 1.838, 1.844]}, "saddle": {"mean_distance_from_Li_to_its_3_nearest_O_Å": [2.103, 2.107, 2.114, 2.135, 2.157]}, "barrier_eV": [0.751, 0.797, 0.828, 0.856, 0.869]}, "uniaxial_stress_along_[1 1 0]_unless_another_is_named": {"strain_%": [-1.0, 0.0, 1.0], "stress_GPa": [-1.81, 0.0, 1.76], "volume_change_per_unit_strain": 0.4, "lowest_form": {"direction": ["[1 0 1]", null, "[1 0 -1]"], "mean_distance_from_Li_to_its_2_nearest_O_Å": [1.831, 1.832, 1.836]}, "saddle": {"direction": ["[1 -1 0]", null, "[1 1 0]"], "mean_distance_from_Li_to_its_3_nearest_O_Å": [2.113, 2.114, 2.114]}, "barrier_eV": [0.811, 0.828, 0.841]}}, "run_times": ["r²SCAN relaxation and search for lower states of the perfect supercell, in the DFT code (160 atoms): 117 s on 16 vCPUs (AMD EPYC).", "r²SCAN relaxation and search for lower states, in the DFT code (161 atoms): 310 s on 16 vCPUs (Intel Xeon 6975P-C).", "r²SCAN relaxations and searches for lower states under strain of the perfect supercell, in the DFT code, 8 runs (160 atoms): 205 to 550 s each on 16 vCPUs (AMD EPYC).", "r²SCAN relaxations and searches for lower states under strain, in the DFT code (161 atoms): 1,071 s on 16 vCPUs (Intel Xeon).", "r²SCAN saddle search and search for lower states, in the DFT code (161 atoms): 1,204 s on 16 vCPUs (Intel Xeon).", "r²SCAN saddle searches and searches for lower states under strain, in the DFT code (161 atoms): 3,695 s on 16 vCPUs (AMD EPYC 9755).", "HSE06 relaxation and search for lower states of the perfect supercell, in the DFT code (160 atoms): 39 s on one H200.", "HSE06 relaxation and search for lower states, in the DFT code (161 atoms): 1,845 s on 16 vCPUs (Intel Xeon 6975P-C).", "HSE06 saddle search and search for lower states, in the DFT code (161 atoms): 2,077 s on 16 vCPUs (Intel Xeon).", "PBEsol relaxation and search for lower states of the perfect supercell, in the DFT code (160 atoms): 136 s on 8 vCPUs (AMD EPYC).", "PBEsol relaxation and search for lower states, in the DFT code (161 atoms): 363 s on 8 vCPUs (Intel Xeon).", "PBEsol saddle search and search for lower states, in the DFT code (161 atoms): 368 s on 8 vCPUs (Intel Xeon)."]}